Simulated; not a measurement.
{"formula": "Y3Mg2Ag", "space_group": "P4/mmm", "property": "orbital make-up of the electronic states", "method": {"name": "r²SCAN, with Löwdin's projections of the states", "program": "our DFT code", "known_error": "In our tests on 61 crystals, our DFT code and VASP agreed within 0.05 eV on a centre and 1 point on a share nine times in ten, but another choice of orbitals often changes a share by 10 to 60% of itself, and typically moves a centre by 0.1 eV, or by 0.3 for an early metal's d and 0.7 for a metal's p."}, "notes": ["Our DFT code projects the states on free atoms' orbitals, made orthogonal by Löwdin's method, and our own script averages over energy, so counts and shares are approximate.", "A shell's centre is the mean energy of the middle 80% of its filled states, over all its element's atoms, and its marks are the means around their 10% and 90% points. Its count includes its share of the bonds, so a formally empty shell has one too.", "Energies are from the Fermi level, and states are counted down to −12 eV, or −17 for Y 4d. A shell may have gaps between its marks, so its centre is a mean and needn't be a level. Weight in a distant band can pull a mark far out, and the centre too.", "Densities of states are of both spins, and are converged to about 5%, except beside narrow peaks and in dips. Those at the Fermi level are averaged over about 0.1 eV, so beside a steep edge they take in its tail.", "The rest of the states lies in shells that aren't named, such as most elements' outer s, or in no orbital, as between the atoms. Most metals' empty p shells aren't projected on, so their neighbours' counts and shares take in part of that weight.", "The d shell of Y is wide enough to take in part of the neighbours' states, so its weight in the filled states and at the Fermi level can be too high."], "caution": "The crystal's structure or ground state is in some doubt; see the notes after the results.", "values": {"filled_shells": {"Y 4d": {"electrons_per_atom": 2.3, "centre_eV": -1.31, "lower_mark_eV": -3.6, "upper_mark_eV": -0.2}, "Ag 4d": {"electrons_per_atom": 9.7, "centre_eV": -5.19, "lower_mark_eV": -5.4, "upper_mark_eV": -4.8}}, "states_at_the_fermi_level_per_eV_per_atom": 0.79, "mean_states_per_eV_per_atom_in_ranges_from_the_fermi_level": {"−1.5 to 0 eV": 0.74, "−0.3 to 0 eV": 0.81, "0 to 0.3 eV": 0.9, "0 to 1.5 eV": 0.84}, "shares_at_the_fermi_level_percent": {"Y 4d": 69, "Ag 4d": 1, "the rest": 30}, "states_at_the_fermi_level_per_eV_per_atom_of_its_element": {"Y 4d": 1.08, "Ag 4d": 0.058}}, "structure": {"cell": {"a": 3.723, "c": 11.396}, "sites": [["Y", "1a", 0, 0, 0], ["Y", "2g", 0, 0, 0.3464], ["Mg", "2h", 0.5, 0.5, 0.1694], ["Ag", "1d", 0.5, 0.5, 0.5]], "relaxed_in": "r²SCAN", "starting_structure": "a calculated one from the Alexandria database"}, "ground_state": {"method": "r²SCAN", "program": "our DFT code", "energy_above_hull_meV_per_atom": 6, "magnetic_order": "ferromagnetic", "kind_of_order_is_decided_in_this_method": false}, "notes_on_the_results": {"notes": ["Within 1.5 eV of the Fermi level the density of states, per eV and atom and averaged over about 0.1 eV, is highest (1.22) at +0.30 eV. It stays above half of that from −1.28 to +0.68 eV. Within 1.5 eV of the Fermi level it is lowest (0.37) at the lower end of that range.", "The remaining notes are on the crystal's structure and ground state.", "The magnetic order is undecided, since a rougher run with opposed spins, which are slight within the atomic spheres, ended near or below parallel spins and wasn't followed up. DFT often gives a metal weak moments that the real one lacks, so this one's may not be real."]}, "run_times": {"this_property": ["Our DFT code, r²SCAN single point with density of states (6 atoms, 300 k-points, 1,944-point k-mesh for the density of states, spin-polarised): 19 s on 16 vCPUs (AMD EPYC)."]}}